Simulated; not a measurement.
{"formula": "Ag2Zn3Ga8", "space_group": "Cmmm", "property": "Bader charges", "method": {"name": "r²SCAN, with Bader's analysis of the density", "program": "our DFT code", "known_error": "In our tests on over 100 crystals, our DFT code's and VASP's mean charges of an element differed by 0.01 e in the median, and by about 0.3 e at most, in perchlorates, where our DFT code's match a calculation with all the electrons."}, "notes": ["Sites are numbered by element in the order of the structure's list, and are given only where an element's atoms differ by 0.05 e or more.", "A Bader charge is not an oxidation state: in a salt it's usually smaller, and in an alloy it also counts how the atoms share the space.", "Our own script averages the atoms' charges, and gives any maximum of the density on a bond between two like atoms of a non-metal or metalloid to those atoms.", "Electrons between the atoms, as in an electride, count as an atom's unless the density has a maximum there."], "values": {"mean_charges_e": {"Ag": -0.37, "Zn": 0.0, "Ga": 0.09}, "charges_of_unlike_sites_e": {"Zn1": 0.04, "Zn2": -0.01, "Ga1": 0.02, "Ga2": 0.15, "Ga3": 0.1}, "mean_basin_volumes_Å3": {"Ag": 20.7, "Zn": 15.0, "Ga": 18.5}}, "structure": {"cell": {"a": 8.195, "b": 14.464, "c": 3.959}, "sites": [["Ag", "4i", 0, 0.2737, 0], ["Zn", "2a", 0, 0, 0], ["Zn", "4h", 0.2222, 0, 0.5], ["Ga", "4j", 0, 0.1455, 0.5], ["Ga", "4j", 0, 0.4037, 0.5], ["Ga", "8p", 0.2319, 0.1323, 0]], "relaxed_in": "r²SCAN", "starting_structure": "a calculated one from the Alexandria database"}, "ground_state": {"method": "r²SCAN", "program": "our DFT code", "energy_above_hull_meV_per_atom": 108, "magnetic_order": "none"}, "notes_on_the_results": {"notes": ["The remaining notes are on the crystal's structure and ground state.", "The crystal's relaxation began in space group C2/m with 13 atoms in the primitive cell, and ended within 0.03 Å of the higher symmetry of space group Cmmm."]}, "run_times": {"this_property": ["Our DFT code, r²SCAN single point with Bader charges (13 atoms, 384 k-points): 18 s on 16 vCPUs (AMD EPYC)."]}}